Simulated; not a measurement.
{"material": "amorphous SiO₂/largely crystalline HfO₂ with an oxide layer of 75% Ba and 25% Tb", "family": "dipole layers between amorphous silica and largely crystalline hafnia", "design": {"dopant": "Tb", "codopant": "Ba", "share": 75}, "added_cations_1e14_per_cm2": {"Ba": 5.44, "Tb": 1.81}, "method": "Learned potentials made this structure. NEP89 quenched the two films, and PET-MAD relaxed them, and then, with every mass set to 25 u, melted the middle of the stack at 5000 K, held it at 3200 K for 4.5 ps, cooled it to 1400 K in 9 ps and then to 100 K, and relaxed it. r²SCAN in our DFT code at 500 eV (PAW, Γ point, dipole correction) then relaxed it for up to 12 steps, towards 0.12 eV/Å. Atoms tagged 0 stayed where the potentials put them, and those tagged 2 moved as one body. The undoped stacks' and crystalline oxides' values were calculated beforehand in our DFT code, with the same PAW files. A threshold shift is the vacuum step of a blank, which is the same stack with a layer of HfO₂, less this stack's. The learned potential is poor for open 4f shells, so it melted Y in place of Tb, and only the DFT relaxation tells the two apart. There Tb is trivalent, with its 4f electrons held in the core, so their levels are left out of the gap.", "check_against_measurements": "This method missed its check: for six elements, differences between mean shifts were 0.32 V off, where 0.25 was allowed and predicting no change gives 0.44. That supports a large change's direction, and not its size. The other quantities are unchecked. No measured shift was compared for Ba. No measured shift was compared for Tb.", "limits": "There is no silicon channel, gate metal or fixed charge, and the layer was put at the interface by hand. The potentials have no explicit long-range electrostatics. PET-MAD's energies favour large dipoles more than r²SCAN's do, so it probably exaggerates differences between layers. The slab's free faces can set its gap. The melt's height is fixed by an assumed volume for each oxide, which the added thickness mostly repeats.", "note": "This is one small glass. Its step scatters from glass to glass by 0.6 to 1.2 V, depending on the layer, so only the mean of many is a prediction. A state's shares are as our DFT code divides it among the atoms, and another division would give other shares.", "caution": "Some of these results are doubtful; see the notes after them.", "zero_of_the_shifts": "The blank only adds HfO₂ to HfO₂, which should shift nothing, yet its vacuum step lies 0.26 ± 0.05 V from that of the stack with no layer, for an unknown cause. So the zero of these shifts is unsure by about that much, and those from the blank were mostly more negative than the measured ones.", "threshold_shift_of_all_cells_V": {"mean": -1.059, "standard_error": 0.084, "cells": 127, "mean_from_the_stack_with_no_layer": -0.798}, "r2SCAN": {"vacuum_step_hafnia_less_silica_eV": -0.536, "slab_gap_eV": 4.327, "highest_filled_state_shares": {"Si": 0.0, "O": 0.91, "Hf": 0.01, "Ba": 0.06, "Tb": 0.01}, "lowest_empty_state_shares": {"Si": 0.0, "O": 0.4, "Hf": 0.59, "Ba": 0.01, "Tb": 0.0}, "threshold_shift_V": -1.381, "largest_force_left_eV_per_angstrom": 0.049, "dopants": {"Ba": {"effective_coordination_number": 5.4, "oxygen_bond_angstrom": 2.671, "share_of_its_oxygens_on_Si": 0.5, "share_of_its_oxygens_on_Hf": 0.5}, "Tb": {"effective_coordination_number": 4.78, "oxygen_bond_angstrom": 2.244, "share_of_its_oxygens_on_Si": 0.6, "share_of_its_oxygens_on_Hf": 0.3}}, "Si_O_Si_bridges": 43, "oxygens_on_one_Si": 10, "O_O_bonds": 0}, "structure_from_the_learned_potentials": {"cell_angstrom": [10.5, 10.5, 29.0], "elements": "Si Si O O Si O Si O O O O O Si O O O Si O O O O Si O O Si O O O O O Si O O O O O O Si O O Si O O O Si O O O O O O Si O Si O O O Si O Si Si O Si Si Si Si Si O Si O Si O O O O Hf O Hf O O Hf O O Hf Hf Hf O Hf Hf O Hf O O O O O O O O Hf Hf O O O Hf Hf O Hf O O O O O Hf O O Hf Hf O O O Hf O O O O O Hf O O O Hf Hf O O O O Hf Hf Hf O O O O O Ba O Tb Tb O O O O Ba Ba Ba O O O Ba Ba", "tags": "11101100101010010100111100111001100011101110011100100000011110100000011022212222111112112111122221212221221222112112221111211121112221221121212111111111111111111", "positions_angstrom": [[9.835, 7.941, 11.387], [10.314, 2.617, 11.66], [9.46, 7.62, 9.845], [8.092, 8.083, 7.575], [0.083, 2.349, 8.811], [8.504, 7.939, 12.387], [3.524, 4.917, 7.6], [3.116, 3.634, 6.656], [10.326, 0.809, 9.343], [4.098, 6.416, 5.108], [4.135, 3.031, 11.21], [0.769, 2.7, 5.679], [0.646, 0.113, 10.601], [2.774, 8.664, 6.078], [2.64, 6.227, 7.241], [7.543, 1.626, 9.623], [5.498, 5.743, 5.74], [0.0, 3.272, 10.15], [1.29, 6.825, 5.152], [4.812, 10.078, 5.672], [4.24, 8.478, 10.137], [4.769, 3.481, 9.77], [0.276, 6.82, 12.046], [4.21, 0.454, 10.836], [6.309, 0.128, 5.866], [5.06, 5.32, 7.247], [5.918, 8.509, 12.278], [4.388, 6.468, 11.96], [3.556, 4.436, 9.156], [6.863, 2.955, 7.31], [2.055, 2.389, 6.635], [5.088, 2.156, 8.895], [1.989, 9.927, 10.073], [10.346, 6.828, 7.494], [1.585, 2.335, 8.194], [8.13, 5.674, 8.588], [0.852, 1.343, 11.667], [7.539, 1.294, 11.218], [6.2, 1.741, 12.016], [6.619, 6.899, 5.684], [8.566, 5.117, 15.85], [8.792, 2.073, 11.892], [6.331, 6.925, 10.14], [3.594, 10.123, 8.107], [2.75, 7.057, 5.847], [8.057, 5.248, 11.277], [6.123, 4.318, 9.846], [7.699, 10.206, 11.381], [6.418, 1.572, 5.107], [9.166, 7.465, 5.253], [5.023, 3.519, 16.231], [3.431, 10.082, 6.501], [10.021, 4.987, 5.742], [7.791, 7.989, 5.967], [2.642, 0.963, 6.137], [6.151, 4.342, 5.133], [6.517, 0.387, 7.452], [5.191, 7.561, 11.13], [10.374, 9.462, 11.398], [3.572, 9.902, 9.751], [4.55, 1.594, 11.978], [9.66, 3.036, 7.662], [7.19, 5.542, 9.974], [9.029, 7.041, 8.414], [10.364, 6.546, 5.883], [6.956, 3.012, 5.676], [6.589, 1.735, 8.337], [8.534, 3.008, 5.28], [9.867, 3.431, 6.088], [9.179, 3.916, 16.778], [7.381, 9.164, 12.593], [7.341, 9.453, 5.414], [5.977, 7.394, 23.887], [8.369, 9.143, 21.879], [3.17, 0.393, 23.834], [5.189, 3.841, 18.202], [5.648, 2.144, 22.076], [9.786, 0.39, 22.365], [5.976, 0.394, 23.887], [3.12, 9.144, 21.877], [0.469, 7.505, 18.759], [7.352, 6.005, 16.428], [1.638, 4.094, 19.876], [2.597, 2.239, 19.816], [0.374, 4.15, 18.032], [7.121, 9.143, 23.464], [1.809, 7.462, 20.214], [8.517, 1.904, 19.395], [4.535, 7.394, 22.36], [1.557, 5.941, 18.119], [3.075, 9.145, 19.727], [1.564, 3.883, 16.504], [5.137, 7.548, 16.298], [5.648, 5.643, 22.075], [3.119, 2.145, 21.878], [0.728, 0.39, 23.89], [3.119, 5.647, 21.878], [3.936, 2.102, 18.284], [8.418, 3.894, 23.839], [8.255, 5.743, 19.673], [1.873, 5.641, 23.465], [5.977, 3.895, 23.888], [0.398, 9.142, 22.077], [4.366, 7.312, 20.131], [7.122, 5.643, 23.465], [1.872, 2.141, 23.465], [5.942, 0.328, 16.701], [7.122, 2.142, 23.465], [0.727, 3.892, 23.893], [3.168, 3.893, 23.833], [7.139, 0.215, 19.636], [9.713, 6.12, 15.178], [8.369, 2.144, 21.88], [5.425, 7.177, 18.22], [4.61, 9.194, 18.378], [3.169, 7.394, 23.836], [9.785, 7.391, 22.365], [4.536, 3.894, 22.361], [4.275, 0.394, 20.293], [9.144, 3.865, 19.884], [6.672, 2.469, 18.61], [2.908, 5.673, 19.764], [0.397, 5.641, 22.078], [6.482, 5.305, 18.965], [9.503, 7.436, 20.306], [7.252, 7.793, 18.95], [0.396, 2.142, 22.08], [5.479, 0.642, 18.583], [4.194, 3.902, 20.161], [1.858, 0.293, 19.616], [0.729, 7.391, 23.89], [1.874, 9.14, 23.464], [9.785, 3.891, 22.366], [9.729, 9.082, 18.165], [8.418, 7.394, 23.84], [8.418, 0.392, 23.838], [9.174, 1.164, 17.683], [8.447, 9.221, 19.788], [4.536, 0.395, 22.362], [0.674, 0.339, 17.877], [5.647, 9.144, 22.074], [9.622, 0.384, 20.264], [8.369, 5.645, 21.88], [4.09, 5.603, 18.074], [0.805, 2.237, 18.645], [1.854, 6.173, 15.552], [0.162, 3.754, 12.713], [3.061, 2.779, 15.358], [9.249, 5.403, 12.994], [1.798, 0.751, 16.335], [3.954, 1.477, 13.456], [9.614, 5.982, 18.26], [7.93, 4.378, 14.492], [7.568, 1.904, 15.519], [7.97, 8.432, 16.147], [3.984, 9.731, 15.674], [3.077, 4.564, 14.181], [1.82, 8.85, 17.966], [7.452, 9.785, 14.054], [2.325, 5.096, 11.664], [5.472, 5.55, 14.437]]}, "structure_after_r2SCAN": {"cell_angstrom": [10.5, 10.5, 29.0], "elements": "Si Si O O Si O Si O O O O O Si O O O Si O O O O Si O O Si O O O O O Si O O O O O O Si O O Si O O O Si O O O O O O Si O Si O O O Si O Si Si O Si Si Si Si Si O Si O Si O O O O Hf O Hf O O Hf O O Hf Hf Hf O Hf Hf O Hf O O O O O O O O Hf Hf O O O Hf Hf O Hf O O O O O Hf O O Hf Hf O O O Hf O O O O O Hf O O O Hf Hf O O O O Hf Hf Hf O O O O O Ba O Tb Tb O O O O Ba Ba Ba O O O Ba Ba", "tags": "11101100101010010100111100111001100011101110011100100000011110100000011022212222111112112111122221212221221222112112221111211121112221221121212111111111111111111", "positions_angstrom": [[9.806, 7.944, 11.379], [10.272, 2.516, 11.651], [9.495, 7.623, 9.824], [8.092, 8.083, 7.575], [0.072, 2.321, 8.799], [8.424, 7.93, 12.286], [3.524, 4.917, 7.6], [3.116, 3.634, 6.656], [10.323, 0.769, 9.294], [4.098, 6.416, 5.108], [4.116, 2.989, 11.162], [0.769, 2.7, 5.679], [0.626, 0.072, 10.562], [2.774, 8.664, 6.078], [2.64, 6.227, 7.241], [7.582, 1.692, 9.584], [5.498, 5.743, 5.74], [-0.053, 3.213, 10.152], [1.29, 6.825, 5.152], [4.812, 10.078, 5.672], [4.189, 8.425, 10.008], [4.749, 3.451, 9.736], [0.254, 6.848, 12.063], [4.189, 0.395, 10.772], [6.309, 0.128, 5.866], [5.06, 5.32, 7.247], [5.831, 8.389, 12.15], [4.259, 6.371, 11.704], [3.534, 4.403, 9.133], [6.863, 2.955, 7.31], [2.055, 2.389, 6.635], [5.076, 2.12, 8.873], [1.95, 9.847, 10.049], [10.346, 6.828, 7.494], [1.585, 2.335, 8.194], [8.13, 5.674, 8.588], [0.874, 1.301, 11.614], [7.511, 1.208, 11.132], [6.179, 1.681, 11.932], [6.619, 6.899, 5.684], [8.228, 5.148, 15.641], [8.786, 1.878, 11.874], [6.285, 6.899, 10.0], [3.594, 10.123, 8.107], [2.75, 7.057, 5.847], [7.985, 5.233, 11.219], [6.094, 4.289, 9.78], [7.546, 10.101, 11.072], [6.418, 1.572, 5.107], [9.166, 7.465, 5.253], [4.818, 3.521, 15.79], [3.431, 10.082, 6.501], [10.021, 4.987, 5.742], [7.791, 7.989, 5.967], [2.642, 0.963, 6.137], [6.151, 4.342, 5.133], [6.517, 0.387, 7.452], [5.112, 7.482, 10.969], [10.321, 9.474, 11.404], [3.53, 9.856, 9.713], [4.525, 1.542, 11.889], [9.66, 3.036, 7.662], [7.145, 5.519, 9.912], [9.029, 7.041, 8.414], [10.364, 6.546, 5.883], [6.956, 3.012, 5.676], [6.589, 1.735, 8.337], [8.534, 3.008, 5.28], [9.867, 3.431, 6.088], [8.754, 3.866, 16.513], [7.27, 9.129, 12.356], [7.341, 9.453, 5.414], [5.6, 7.398, 23.344], [7.992, 9.147, 21.336], [2.792, 0.397, 23.291], [4.889, 3.841, 17.749], [5.271, 2.148, 21.533], [9.409, 0.394, 21.822], [5.6, 0.398, 23.344], [2.743, 9.149, 21.334], [0.122, 7.506, 18.252], [6.968, 6.027, 16.142], [1.309, 4.071, 19.364], [2.246, 2.201, 19.275], [0.05, 4.155, 17.579], [6.744, 9.147, 22.921], [1.459, 7.473, 19.701], [8.194, 1.912, 18.838], [4.158, 7.398, 21.817], [1.22, 5.939, 17.656], [2.724, 9.136, 19.178], [1.224, 3.895, 16.053], [4.708, 7.493, 15.768], [5.271, 5.647, 21.532], [2.742, 2.149, 21.335], [0.35, 0.394, 23.347], [2.742, 5.651, 21.335], [3.565, 2.119, 17.698], [8.04, 3.899, 23.296], [7.907, 5.741, 19.177], [1.496, 5.645, 22.922], [5.6, 3.899, 23.346], [0.021, 9.146, 21.534], [4.012, 7.301, 19.585], [6.745, 5.647, 22.922], [1.495, 2.145, 22.922], [5.58, 0.293, 16.183], [6.745, 2.147, 22.922], [0.35, 3.896, 23.35], [2.791, 3.898, 23.29], [6.79, 0.214, 19.077], [9.421, 6.152, 15.045], [7.992, 2.149, 21.338], [5.097, 7.152, 17.686], [4.28, 9.175, 17.858], [2.792, 7.398, 23.293], [9.408, 7.395, 21.822], [4.159, 3.899, 21.818], [3.893, 0.423, 19.734], [8.808, 3.875, 19.424], [6.338, 2.456, 18.103], [2.569, 5.666, 19.242], [0.02, 5.646, 21.535], [6.104, 5.308, 18.566], [9.147, 7.447, 19.776], [6.91, 7.807, 18.414], [0.02, 2.146, 21.537], [5.128, 0.638, 18.041], [3.842, 3.881, 19.637], [1.492, 0.265, 19.076], [0.352, 7.395, 23.347], [1.497, 9.144, 22.921], [9.408, 3.895, 21.823], [9.392, 9.079, 17.648], [8.041, 7.398, 23.297], [8.041, 0.396, 23.295], [8.812, 1.107, 17.135], [8.088, 9.231, 19.263], [4.16, 0.399, 21.819], [0.302, 0.322, 17.358], [5.27, 9.148, 21.531], [9.265, 0.385, 19.72], [7.992, 5.65, 21.337], [3.744, 5.583, 17.532], [0.416, 2.215, 18.153], [1.806, 6.218, 15.23], [0.084, 3.649, 12.705], [2.809, 2.732, 15.082], [9.21, 5.344, 12.923], [1.448, 0.748, 15.844], [3.883, 1.383, 13.33], [9.278, 5.979, 17.782], [7.692, 4.428, 14.231], [7.235, 1.904, 15.072], [7.691, 8.46, 15.731], [3.582, 9.696, 15.167], [2.876, 4.498, 13.821], [1.488, 8.816, 17.417], [7.349, 9.923, 13.716], [2.166, 5.014, 11.468], [5.278, 5.487, 14.043]]}, "notes_on_the_results": {"known_limit": "Where our DFT code holds a lanthanide's 4f shell in the core, it uses pslibrary's PAW files with an added f projector. That projector was set by agreement with VASP, so a repeat in VASP isn't wholly independent. "}, "run_times": ["melt and quench of 2 cells with the learned potential PET-MAD, 64 runs (161 atoms): 2,252 to 5,806 s each on 4 vCPUs (AMD EPYC, Intel Xeon).", "r²SCAN relaxation in our DFT code, 127 runs (161 atoms): 147 to 1,047 s each on 16 vCPUs (AMD EPYC, Intel Xeon).", "HSE06 single point in our DFT code, 4 runs (161 atoms): 501 to 868 s each on 16 vCPUs (AMD EPYC, Intel Xeon)."]}